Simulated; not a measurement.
{"material": "β-Al₁.₅In₀.₂₅Ga₀.₂₅O₃/β-AlGaO₃ on β-Ga₂O₃(001)", "family": "junctions of β-Ga₂O₃'s alloys", "design": {"substrate": "beta-Ga2O3", "face": "001", "first": "beta-Al1.5In0.25Ga0.25O3", "second": "beta-AlGaO3"}, "junction": "β-Al₁.₅In₀.₂₅Ga₀.₂₅O₃/β-AlGaO₃ on β-Ga₂O₃(001)", "structure": "β-gallia", "substrate": "β-Ga₂O₃", "face": "(001)", "method": {"program": "dft", "version": "0.2.0 for most permittivities and relaxations of superlattices", "settings": "PAW at 520 eV. Each layer is relaxed in r²SCAN as a strained bulk crystal. Its band edges are those of a dielectric-dependent hybrid, which is PBE0 with its share of exact exchange set once to the inverse of the layer's electronic permittivity in r²SCAN. r²SCAN adds the shifts from a finer k-mesh and from spin–orbit coupling. The potentials at the atoms of an r²SCAN superlattice line up the two layers, whose middles are held while the interfaces relax, and the barriers are the mean of its two interfaces'."}, "check_against_measurements": {"summary": "The barrier for electrons was compared with 10 measured junctions of β-(Al,Ga)₂O₃ on β-Ga₂O₃ (Bhuiyan et al., 2020, 2021 and 2023; Wakabayashi et al., 2018), each a valence offset from photoemission plus measured gaps, with up to 52% Al, which was rounded to eighths. Its mean error was 0.07 eV in a value and 0.12 eV in a change between two junctions, but nine of the ten come from one laboratory and are uncertain by 0.15 to 0.2 eV, and four are on (100), which isn't offered here since its calculated value depends by up to 0.2 eV on where the alloy's cell is cut. The barrier for holes, on which the type of alignment rests, failed its check, and the face's effect, alloys with In or more Al, other substrates and the gaps are unchecked.", "properties": {"barrier for electrons": {"bar": "met", "least_change_taken_as_resolved": "0.2 eV"}}, "failed": {"barrier for holes": "an error in a change of 0.133 eV, against a bar of 0.06 and 0.125 for predicting no change"}}, "warnings": "An alloy is one small ordered cell, the interfaces are undoped, and the atoms don't vibrate. Whether a layer could be grown, or would relax its strain, separate or take another structure, is untested.", "definitions": "The barrier for electrons is the second layer's conduction edge less the first's, and that for holes is the first's valence edge less the second's. Of the four methods, the last is the result, and the only one that the check against measurements speaks of. The substrate only sets the lattice in the plane. Strain is positive under tension, against a lattice that in an alloy is interpolated linearly between calculated ones.", "barriers_from_the_first_layer_into_the_second_eV": {"r²SCAN": {"electrons": -0.002, "holes": -0.056}, "HSE06": {"electrons": 0.05, "holes": -0.069}, "dielectric-dependent hybrid": {"electrons": 0.008, "holes": -0.174}, "that hybrid with spin–orbit coupling": {"electrons": 0.008, "holes": -0.174}}, "calculated_alignment": "between straddling and staggered, as one barrier is under 0.1 eV", "layers": [{"material": "β-Al₁.₅In₀.₂₅Ga₀.₂₅O₃", "is_an_ordered_model_of_an_alloy": true, "strains_along_the_cell_vectors_in_the_plane_percent": [1.26, 1.67], "principal_strains_in_the_plane_percent": [1.26, 1.67], "strain_along_the_growth_percent": -0.44, "mean_bonds_A": {"In–O": 2.14, "Al–O": 1.965, "Al–O in tetrahedra": 1.787, "Ga–O in tetrahedra": 1.836}, "electronic_permittivity_r2scan": 3.22, "share_of_exact_exchange": 0.311, "orbitals_of_the_edges_r2scan": {"valence": {"O 2p": 0.978, "Al 3p": 0.014}, "conduction": {"O 2s": 0.275, "O 2p": 0.114, "In 5s": 0.211, "Al 3s": 0.206, "Al 3p": 0.02, "Ga 4s": 0.166}}, "gap_eV": {"r²SCAN": 3.761, "HSE06": 4.844, "dielectric-dependent hybrid": 6.209, "that hybrid with spin–orbit coupling": 6.21}, "structure_before_relaxing_A": {"symbols": ["O", "O", "O", "O", "O", "O", "O", "O", "O", "O", "O", "O", "In", "Al", "Al", "Al", "Al", "Al", "Al", "Ga"], "cell": [[12.254, 0.0, 0.0], [0.0, 3.039, 0.0], [-1.323737, 0.0, 5.512489]], "positions": [[1.876299, 0.0, 0.606374], [8.003299, 1.5195, 0.606374], [5.737784, 0.0, 1.41671], [11.864784, 1.5195, 1.41671], [9.555585, 0.0, 2.408958], [3.428585, 1.5195, 2.408958], [1.374678, 0.0, 3.103531], [7.501678, 1.5195, 3.103531], [5.19248, 0.0, 4.095779], [-0.93452, 1.5195, 4.095779], [9.053964, 0.0, 4.906115], [2.926964, 1.5195, 4.906115], [7.671987, 0.0, 1.730922], [1.544987, 1.5195, 1.730922], [3.258277, 0.0, 3.781567], [9.385277, 1.5195, 3.781567], [10.879774, 0.0, 1.13006], [4.752774, 1.5195, 1.13006], [0.050489, 0.0, 4.382429], [6.177489, 1.5195, 4.382429]]}, "structure_after_relaxing_A": {"symbols": ["O", "O", "O", "O", "O", "O", "O", "O", "O", "O", "O", "O", "In", "Al", "Al", "Al", "Al", "Al", "Al", "Ga"], "cell": [[12.254, 0.0, 0.0], [0.0, 3.039, 0.0], [-1.327297, 0.0, 5.536211]], "positions": [[1.778498, -0.0, 0.619462], [8.036559, 1.5195, 0.446779], [5.494121, -0.0, 1.317706], [11.905941, 1.5195, 1.469155], [9.747141, 0.0, 2.512076], [3.322596, 1.5195, 2.342003], [1.352571, -0.0, 3.151841], [7.608629, 1.5195, 3.296823], [5.054987, -0.0, 3.994982], [-0.833032, 1.5195, 4.171937], [9.298006, 0.0, 5.017751], [2.930978, 1.5195, 4.856803], [7.639269, -0.0, 1.774129], [1.495725, 1.5195, 1.746437], [3.176817, -0.0, 3.73032], [9.554209, 1.5195, 3.902682], [11.007252, 0.0, 1.213133], [4.597473, 1.5195, 1.055332], [0.055614, 0.0, 4.427047], [6.043674, 1.5195, 4.31571]]}}, {"material": "β-AlGaO₃", "is_an_ordered_model_of_an_alloy": true, "strains_along_the_cell_vectors_in_the_plane_percent": [1.85, 2.19], "principal_strains_in_the_plane_percent": [1.85, 2.19], "strain_along_the_growth_percent": -1.2, "mean_bonds_A": {"Al–O": 1.953, "Ga–O in tetrahedra": 1.854}, "electronic_permittivity_r2scan": 3.37, "share_of_exact_exchange": 0.297, "orbitals_of_the_edges_r2scan": {"valence": {"O 2p": 0.987, "Ga 3d": 0.01}, "conduction": {"O 2s": 0.306, "O 2p": 0.055, "Al 3s": 0.208, "Ga 4s": 0.427}}, "gap_eV": {"r²SCAN": 3.703, "HSE06": 4.825, "dielectric-dependent hybrid": 6.044, "that hybrid with spin–orbit coupling": 6.044}, "structure_before_relaxing_A": {"symbols": ["O", "O", "O", "O", "O", "O", "O", "O", "O", "O", "O", "O", "Al", "Al", "Al", "Al", "Ga", "Ga", "Ga", "Ga"], "cell": [[12.254, 0.0, 0.0], [0.0, 3.039, 0.0], [-1.359069, 0.0, 5.479847]], "positions": [[1.872412, 0.0, 0.602783], [7.999412, 1.5195, 0.602783], [5.728703, 0.0, 1.408321], [11.855703, 1.5195, 1.408321], [9.540145, 0.0, 2.394693], [3.413145, 1.5195, 2.394693], [1.354786, 0.0, 3.085154], [7.481786, 1.5195, 3.085154], [5.166228, 0.0, 4.071526], [-0.960772, 1.5195, 4.071526], [9.022519, 0.0, 4.877064], [2.895519, 1.5195, 4.877064], [7.660892, 0.0, 1.720672], [1.533892, 1.5195, 1.720672], [3.234039, 0.0, 3.759175], [9.361039, 1.5195, 3.759175], [10.872531, 0.0, 1.123369], [4.745531, 1.5195, 1.123369], [0.0224, 0.0, 4.356478], [6.1494, 1.5195, 4.356478]]}, "structure_after_relaxing_A": {"symbols": ["O", "O", "O", "O", "O", "O", "O", "O", "O", "O", "O", "O", "Al", "Al", "Al", "Al", "Ga", "Ga", "Ga", "Ga"], "cell": [[12.254, 0.0, 0.0], [0.0, 3.039, 0.0], [-1.439284, 0.0, 5.479322]], "positions": [[1.796307, -0.0, 0.633096], [7.923307, 1.5195, 0.633096], [5.776248, -0.0, 1.439448], [11.903248, 1.5195, 1.439448], [9.463234, 0.0, 2.381078], [3.336234, 1.5195, 2.381078], [1.351483, -0.0, 3.098244], [7.478483, 1.5195, 3.098244], [5.038468, -0.0, 4.039874], [-1.088532, 1.5195, 4.039874], [9.01841, 0.0, 4.846226], [2.89141, 1.5195, 4.846226], [7.634538, -0.0, 1.730602], [1.507538, 1.5195, 1.730602], [3.180178, 0.0, 3.74872], [9.307178, 1.5195, 3.74872], [10.885902, -0.0, 1.147825], [4.758902, 1.5195, 1.147825], [-0.071186, 0.0, 4.331497], [6.055814, 1.5195, 4.331497]]}}], "superlattice": {"thicknesses_A": {"β-Al₁.₅In₀.₂₅Ga₀.₂₅O₃": 13.8, "β-AlGaO₃": 13.7}, "atoms_held": [1, 4, 7, 10, 13, 16, 19, 21, 23, 25, 26, 28, 31, 34, 37, 39, 41, 44, 46, 48, 51, 53, 54, 56, 58, 60, 63, 66, 69, 72, 75, 78, 80, 82, 85, 88, 91, 93, 95, 98], "structure_before_relaxing_A": {"symbols": ["O", "O", "O", "O", "O", "O", "O", "O", "O", "O", "O", "O", "O", "O", "O", "O", "O", "O", "O", "O", "O", "O", "O", "O", "O", "O", "O", "O", "O", "O", "In", "In", "In", "Al", "Al", "Al", "Al", "Al", "Al", "Al", "Al", "Al", "Al", "Al", "Al", "Al", "Al", "Al", "Ga", "Ga", "O", "O", "O", "O", "O", "O", "O", "O", "O", "O", "O", "O", "O", "O", "O", "O", "O", "O", "O", "O", "O", "O", "O", "O", "O", "O", "O", "O", "O", "O", "Al", "Al", "Al", "Al", "Al", "Al", "Al", "Al", "Al", "Al", "Ga", "Ga", "Ga", "Ga", "Ga", "Ga", "Ga", "Ga", "Ga", "Ga"], "cell": [[12.254, 0.0, 0.0], [0.0, 3.039, 0.0], [5.337547, 0.0, 27.538832]], "positions": [[1.778498, 0.0, 0.619462], [12.705201, 0.0, 6.155673], [11.377904, 0.0, 11.691884], [8.036559, 1.5195, 0.446779], [6.709262, 1.5195, 5.98299], [5.381965, 1.5195, 11.519201], [5.494121, 0.0, 1.317706], [4.166824, 0.0, 6.853917], [2.839527, 0.0, 12.390128], [11.905941, 1.5195, 1.469155], [10.578644, 1.5195, 7.005366], [9.251347, 1.5195, 12.541577], [9.747141, 0.0, 2.512076], [8.419844, 0.0, 8.048287], [7.092547, 0.0, 13.584498], [3.322596, 1.5195, 2.342003], [1.995299, 1.5195, 7.878214], [12.922002, 1.5195, 13.414425], [1.352571, 0.0, 3.151841], [12.279274, 0.0, 8.688052], [7.608629, 1.5195, 3.296823], [6.281332, 1.5195, 8.833034], [5.054987, 0.0, 3.994982], [3.72769, 0.0, 9.531193], [11.420968, 1.5195, 4.171937], [10.093671, 1.5195, 9.708148], [9.298006, 0.0, 5.017751], [7.970709, 0.0, 10.553962], [2.930978, 1.5195, 4.856803], [13.857681, 1.5195, 10.393014], [7.639269, 0.0, 1.774129], [6.311972, 0.0, 7.31034], [4.984675, 0.0, 12.846551], [1.495725, 1.5195, 1.746437], [12.422428, 1.5195, 7.282648], [11.095131, 1.5195, 12.818859], [3.176817, 0.0, 3.73032], [1.84952, 0.0, 9.266531], [9.554209, 1.5195, 3.902682], [8.226912, 1.5195, 9.438893], [11.007252, 0.0, 1.213133], [9.679955, 0.0, 6.749344], [8.352658, 0.0, 12.285555], [4.597473, 1.5195, 1.055332], [3.270176, 1.5195, 6.591543], [14.196879, 1.5195, 12.127754], [12.309614, 0.0, 4.427047], [10.982317, 0.0, 9.963258], [6.043674, 1.5195, 4.31571], [4.716377, 1.5195, 9.851921], [10.012422, 0.0, 17.213285], [8.573138, 0.0, 22.692607], [3.885422, 1.5195, 17.213285], [14.700138, 1.5195, 22.692607], [13.992363, 0.0, 18.019636], [12.553079, 0.0, 23.498958], [7.865363, 1.5195, 18.019636], [6.426079, 1.5195, 23.498958], [5.425349, 0.0, 18.961266], [16.240065, 0.0, 24.440589], [11.552349, 1.5195, 18.961266], [10.113065, 1.5195, 24.440589], [11.006882, 0.0, 14.199111], [9.567598, 0.0, 19.678433], [8.128314, 0.0, 25.157755], [4.879882, 1.5195, 14.199111], [15.694598, 1.5195, 19.678433], [14.255314, 1.5195, 25.157755], [14.693867, 0.0, 15.140741], [13.254583, 0.0, 20.620062], [11.815299, 0.0, 26.099385], [8.566867, 1.5195, 15.140741], [7.127583, 1.5195, 20.620062], [5.688299, 1.5195, 26.099385], [6.419809, 0.0, 15.947093], [4.980525, 0.0, 21.426414], [15.795241, 0.0, 26.905736], [12.546809, 1.5195, 15.947093], [11.107525, 1.5195, 21.426414], [9.668241, 1.5195, 26.905736], [3.596653, 0.0, 18.31079], [14.411369, 0.0, 23.790113], [9.723653, 1.5195, 18.31079], [8.284369, 1.5195, 23.790113], [12.835577, 0.0, 14.849586], [11.396293, 0.0, 20.328909], [9.957009, 0.0, 25.808231], [6.708577, 1.5195, 14.849586], [5.269293, 1.5195, 20.328909], [16.084009, 1.5195, 25.808231], [6.848017, 0.0, 17.728014], [5.408733, 0.0, 23.207336], [12.975017, 1.5195, 17.728014], [11.535733, 1.5195, 23.207336], [9.584213, 0.0, 15.432364], [8.144929, 0.0, 20.911685], [6.705645, 0.0, 26.391008], [3.457213, 1.5195, 15.432364], [14.271929, 1.5195, 20.911685], [12.832645, 1.5195, 26.391008]]}, "structure_after_relaxing_A": {"symbols": ["O", "O", "O", "O", "O", "O", "O", "O", "O", "O", "O", "O", "O", "O", "O", "O", "O", "O", "O", "O", "O", "O", "O", "O", "O", "O", "O", "O", "O", "O", "In", "In", "In", "Al", "Al", "Al", "Al", "Al", "Al", "Al", "Al", "Al", "Al", "Al", "Al", "Al", "Al", "Al", "Ga", "Ga", "O", "O", "O", "O", "O", "O", "O", "O", "O", "O", "O", "O", "O", "O", "O", "O", "O", "O", "O", "O", "O", "O", "O", "O", "O", "O", "O", "O", "O", "O", "Al", "Al", "Al", "Al", "Al", "Al", "Al", "Al", "Al", "Al", "Ga", "Ga", "Ga", "Ga", "Ga", "Ga", "Ga", "Ga", "Ga", "Ga"], "cell": [[12.254, 0.0, 0.0], [0.0, 3.039, 0.0], [5.337547, 0.0, 27.538832]], "positions": [[1.784404, -0.0, 0.662684], [12.705201, 0.0, 6.155673], [11.392423, 0.0, 11.672177], [8.094061, 1.5195, 0.422804], [6.709262, 1.5195, 5.98299], [5.353261, 1.5195, 11.515128], [5.505858, -0.0, 1.361005], [4.166824, 0.0, 6.853917], [2.805288, -0.0, 12.375915], [11.894342, 1.5195, 1.437112], [10.578644, 1.5195, 7.005366], [9.247204, 1.5195, 12.536627], [9.75076, 0.0, 2.510278], [8.419844, 0.0, 8.048287], [7.031952, -0.0, 13.517594], [3.321625, 1.5195, 2.362473], [1.995299, 1.5195, 7.878214], [12.929703, 1.5195, 13.412747], [1.348163, -0.0, 3.155906], [12.279274, 0.0, 8.688052], [7.605536, 1.5195, 3.282949], [6.281332, 1.5195, 8.833034], [5.050595, -0.0, 4.01518], [3.72769, 0.0, 9.531193], [11.423228, 1.5195, 4.167207], [10.093671, 1.5195, 9.708148], [9.298006, 0.0, 5.017751], [7.968367, 0.0, 10.544558], [2.930978, 1.5195, 4.856803], [13.850027, 1.5195, 10.383429], [7.653527, 0.0, 1.74479], [6.311972, 0.0, 7.31034], [4.914758, -0.0, 12.826576], [1.483747, 1.5195, 1.769909], [12.422428, 1.5195, 7.282648], [11.10273, 1.5195, 12.792803], [3.180529, -0.0, 3.736948], [1.84952, 0.0, 9.266531], [9.550272, 1.5195, 3.894999], [8.226912, 1.5195, 9.438893], [10.985262, 0.0, 1.184849], [9.679955, 0.0, 6.749344], [8.337223, -0.0, 12.271907], [4.612749, 1.5195, 1.096985], [3.270176, 1.5195, 6.591543], [14.179173, 1.5195, 12.114056], [12.309614, 0.0, 4.427047], [10.98196, 0.0, 9.949393], [6.043674, 1.5195, 4.31571], [4.715014, 1.5195, 9.840717], [10.043472, 0.0, 17.231042], [8.573138, 0.0, 22.692607], [3.872896, 1.5195, 17.227122], [14.700138, 1.5195, 22.692607], [13.992363, 0.0, 18.019636], [12.563399, 0.0, 23.509955], [7.865363, 1.5195, 18.019636], [6.426652, 1.5195, 23.484812], [5.425349, 0.0, 18.961266], [16.255896, -0.0, 24.463392], [11.552349, 1.5195, 18.961266], [10.103824, 1.5195, 24.433083], [10.98527, 0.0, 14.168571], [9.567598, 0.0, 19.678433], [8.115366, -0.0, 25.149773], [4.886414, 1.5195, 14.354615], [15.694598, 1.5195, 19.678433], [14.285557, 1.5195, 25.146555], [14.675409, 0.0, 15.09022], [13.254583, 0.0, 20.620062], [11.768344, -0.0, 26.075369], [8.628886, 1.5195, 15.191701], [7.127583, 1.5195, 20.620062], [5.717008, 1.5195, 26.099339], [6.479923, 0.0, 15.958586], [4.980525, 0.0, 21.426414], [15.889488, 0.0, 26.996815], [12.555286, 1.5195, 15.914263], [11.107525, 1.5195, 21.426414], [9.612209, 1.5195, 26.909845], [3.596653, 0.0, 18.31079], [14.444986, 0.0, 23.79203], [9.723653, 1.5195, 18.31079], [8.277115, 1.5195, 23.78526], [12.806827, 0.0, 14.788706], [11.396293, 0.0, 20.328909], [9.914816, -0.0, 25.808376], [6.799517, 1.5195, 14.879127], [5.269293, 1.5195, 20.328909], [16.107578, 1.5195, 25.87273], [6.855109, -0.0, 17.741578], [5.408733, 0.0, 23.207336], [12.963355, 1.5195, 17.713522], [11.535733, 1.5195, 23.207336], [9.62424, 0.0, 15.454512], [8.144929, 0.0, 20.911685], [6.715135, -0.0, 26.409672], [3.392865, 1.5195, 15.47929], [14.271929, 1.5195, 20.911685], [12.798258, 1.5195, 26.268745]]}}, "run_times": ["r²SCAN relaxation of a strained layer in the DFT code (20 atoms): 46 s on 16 vCPUs (AMD EPYC).", "r²SCAN bands and permittivity of a strained layer in the DFT code (20 atoms): 144 s on 16 vCPUs (Intel Xeon).", "r²SCAN, HSE06, dielectric-dependent hybrid and spin–orbit levels of a strained layer in the DFT code (20 atoms): 126 s on 16 vCPUs (Intel Xeon).", "r²SCAN relaxation of a strained layer in the DFT code (20 atoms): 17 s on 16 vCPUs (AMD EPYC).", "r²SCAN bands and permittivity of a strained layer in the DFT code (20 atoms): 202 s on 16 vCPUs (AMD EPYC).", "r²SCAN, HSE06, dielectric-dependent hybrid and spin–orbit levels of a strained layer in the DFT code (20 atoms): 48 s on 16 vCPUs (AMD EPYC).", "r²SCAN relaxation of the superlattice (100 atoms): 72 s on 16 vCPUs (AMD EPYC)."]}